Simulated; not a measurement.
{"formula": "LaY2Fe9", "space_group": "R-3m", "property": "relaxed structure and formation energy", "method": {"name": "r²SCAN", "program": "dft", "known_error": "On magnetic metals in our tests, it missed measured formation enthalpies by 0.08 eV per atom and volumes by 2% on average. Its competing phases and elements may have used any of our builds. Put on one zero, their energies agreed within 0.13 meV per atom in nine of ten, but about one magnetic run in fifty ended in another state."}, "notes": ["A learned potential took the relaxation's first steps, and DFT finished it. No distortion of lower symmetry was looked for, except any that an order of spins or orbitals brings, so the crystal may be unstable against one.", "The hull is built from a list of measured and predicted phases of these elements, in the same method. Most of those were relaxed by a learned potential and then loosely by DFT, which in a few left the potential's cell as it was.", "In our tests the cohesive energies of 22 transition metals missed by 0.4 eV per atom on average, and a compound carries its elements' errors in proportion.", "The states at the Fermi level are averaged over about 0.1 eV.", "A label such as Fe1 counts that element's sites, in the structure's order.", "Our list of phases has no other structure of this formula, so none was compared.", "r²SCAN puts the magnetic metals Cr, Fe and Co too low in energy beside many of their compounds, so one that has been made can seem unstable, most of all where that element is among its competing phases. In our tests, the formation energies of CoSb, Co₂P, Zr₂Co, HfCo₂, FeGe, FeSi and Cr₃Si lay about 0.1 to 0.2 eV per atom above measured ones, but those of Pt's alloys with Cr or Fe (CrPt₃, FePt, FePt₃ and Fe₃Pt) lay about as far below.", "r²SCAN can give a metal moments that are too large, or that the real one lacks, and can choose the wrong order."], "structure": {"cell": {"a": 5.225, "c": 24.63}, "sites": [["La", "3a", 0, 0, 0], ["Y", "6c", 0, 0, 0.1421], ["Fe", "3b", 0, 0, 0.5], ["Fe", "6c", 0, 0, 0.3325], ["Fe", "18h", 0.1647, 0.8353, 0.4154]], "relaxed_in": "r²SCAN", "before_relaxation": {"source": "a calculated one from the Alexandria database", "space_group": "R-3m", "cell": {"a": 5.153, "c": 24.497}, "sites": [["La", "3a", 0, 0, 0], ["Y", "6c", 0, 0, 0.1421], ["Fe", "3b", 0, 0, 0.5], ["Fe", "6c", 0, 0, 0.3325], ["Fe", "18h", 0.1657, 0.8343, 0.4162]]}}, "values": {"formation_energy_eV_per_atom": 0.076, "energy_above_hull_meV_per_atom": 90, "cohesive_energy_eV_per_atom": 4.44, "band_gap_eV": 0.0, "states_at_fermi_level_per_eV_per_atom": 0.88, "unenhanced_sommerfeld_coefficient_mJ_per_K2_per_mol_of_atoms": 2.08, "density_g_per_cm3": 7.01, "volume_Å3_per_atom": 16.17, "magnetic_order": "ferrimagnetic", "kind_of_order_is_decided_in_this_method": true, "net_moment_μB_per_formula_unit": 19.44, "dimensions_of_bonding": 3, "is_polar": false, "nearest_neighbours_Å": {"Fe–Fe": 2.52, "Y–Fe": 3.0, "La–Fe": 3.02}, "neighbours": {"La": "18 Fe (6 at 3.02 and 12 at 3.30 Å) and 2 Y at 3.50 Å", "Y": "12 Fe (6 at 3.00, 3 at 3.08 and 3 at 3.09 Å), 3 Y at 3.25 Å and 1 La at 3.50 Å", "Fe1": "6 Fe at 2.56 Å and 6 Y at 3.08 Å [icosahedron]", "Fe2": "9 Fe (3 at 2.52, 3 at 2.53 and 3 at 3.02 Å) and 3 La at 3.02 Å", "Fe3": "7 Fe at 2.52 to 2.64 Å, 3 Y (2 at 3.00 and 1 at 3.09 Å) and 2 La at 3.30 Å [icosahedron]"}, "lowest_mixture_of_other_formulas": [{"formula": "Y6Fe23", "space_group": "Fm-3m", "share_of_atoms": 0.806, "formation_energy_eV_per_atom": -0.017, "structure_is_from": "the Materials Project"}, {"formula": "Fe", "share_of_atoms": 0.111}, {"formula": "La", "share_of_atoms": 0.083}], "energy_above_that_mixture_meV_per_atom": 90}, "notes_on_the_results": {"notes": ["The formation energy is relative to double hcp La, hcp Y (ferromagnetic in r²SCAN, unlike the real metal; the moments lower that metal by about 40 meV per Y atom) and ferromagnetic bcc Fe."]}, "run_times": {"relaxation_and_ground_state": ["The learned potential PET-OMat, first guess at the structure, which DFT may not use (12 atoms): 6 s on 4 vCPUs (AMD EPYC).", "r²SCAN single point, 2 runs (12 atoms, spin-polarised): 32 s (49 k-points) and 66 s (196 k-points, light settings) on 4 vCPUs (Intel Xeon).", "r²SCAN relaxation, 3 runs (spin-polarised): from 26 s (24 atoms, 98 k-points, 6 steps) to 35 s (12 atoms, 196 k-points, 6 steps) on 16 vCPUs (Intel Xeon), summing to 89 s.", "r²SCAN single point, 7 runs (12 atoms, 196 k-points, light settings): from 19 s to 1.9 min (spin-polarised) on 4 vCPUs (Intel Xeon), summing to 5.7 min.", "r²SCAN single point, 8 runs (spin-polarised): from 12 s (24 atoms, 98 k-points, light settings) to 52 s (24 atoms, 256 k-points) on 16 vCPUs (Intel Xeon), summing to 3.4 min.", "r²SCAN single point with band energies (12 atoms, 500 k-points, bands at 150 k-points, spin-polarised): 53 s on 16 vCPUs (Intel Xeon).", "Together these used 2.0 vCPU-hours."]}}